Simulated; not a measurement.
{"formula": "Ag2IrCl8", "space_group": "C2/m", "property": "effective masses", "method": {"name": "r²SCAN+rVV10 without spin–orbit coupling or phonons, as the bare bands' conductivity masses, averaged over each edge's carriers at 300 K", "program": "The DFT code and BoltzTraP2 26.3.1", "known_error": "Our tests don't cover masses that fail their checks, or that are from a gap under 0.1 eV."}, "notes": ["The remaining notes are on the crystal's structure and ground state.", "The ground state's two gaps alone don't show whether spin–orbit coupling has inverted the bands.", "Without a U, the gap in r²SCAN+rVV10 of a compound with moments on an open d shell can be several times too narrow.", "The magnetic orders were compared without spin–orbit coupling, which is strong on Ir, and can change which is lowest.", "r²SCAN+rVV10 can choose the wrong magnetic order, or give one to a crystal that really has none."], "caution": "Some of these results are doubtful; see the notes after them.", "values": {"electron_mass_mₑ": null, "hole_mass_mₑ": null}, "structure": {"cell": {"a": 10.374, "b": 9.064, "c": 6.66, "beta": 113.41}, "sites": [["Ag", "4i", 0.1536, 0, 0.5791], ["Ir", "2a", 0, 0, 0], ["Cl", "4i", 0.2268, 0, 0.2688], ["Cl", "4i", 0.3963, 0, 0.8693], ["Cl", "8j", 0.0646, 0.178, 0.8048]], "relaxed_in": "r²SCAN+rVV10", "starting_structure": "a calculated one from the Alexandria database"}, "ground_state": {"method": "r²SCAN+rVV10", "program": "dft", "energy_above_hull_meV_per_atom": 87, "magnetic_order": "ferromagnetic", "kind_of_order_is_decided_in_this_method": false}, "notes_on_the_results": {"notes": ["Carrier masses, by BoltzTraP2 on the DFT code's bands in r²SCAN+rVV10 without spin–orbit coupling, whose gap is 0.06 eV. They are averaged over the carriers in all of a band edge's valleys at 300 K, with one relaxation time. Below, k is in the reciprocal axes of the conventional cell. The figures in these notes are only a guide, and aren't given as values.", "Electrons, whose edge lies at a point near k = (0.05, 0, 0.16): 4.11 mₑ at 5° from [10−1], 8.74 along b and 10.1 at 20° from the normal to the ab plane, with a harmonic mean of 6.57. Within the layers the mass runs from 4.11 mₑ at 5° from [10−1] to 10.1 at 20° from the normal to the ab plane, with a harmonic mean of 5.84. Their density-of-states mass, that of one band with both spins which would hold as many carriers as all their valleys do, is 5.24 mₑ. At the edge's own wavevector, the next band of its spin lies 1.39 eV higher. Among the states within 0.1 eV of the edge, that vertical distance falls to about 1.13 eV. The other spin's edge lies about 1.21 eV higher.", "Holes, whose edge lies at a point near k = (0, 0.46, 0.5): 0.33 mₑ at 12° from the normal to the bc plane, 1.34 at 12° from c and 4.15 along b, with a harmonic mean of 0.75. Within the layers the mass runs from 0.33 mₑ at 12° from the normal to the bc plane to 1.34 at 12° from c, with a harmonic mean of 0.53. Their density-of-states mass, that of one band with both spins which would hold as many carriers as all their valleys do, is 1.07 mₑ. At the edge's own wavevector, the next band of its spin lies 0.33 eV lower. Among the states within 0.1 eV of the edge, that vertical distance falls to about 0.15 eV. The other spin's edge lies about 0.11 eV lower.", "With a gap under 0.1 eV the masses are unsure, since a slight error in the levels could close it, or change a light mass greatly.", "The remaining notes are on the crystal's structure and ground state.", "The magnetic order is undecided, since the lowest states are too close to rank with confidence."]}, "run_times": {"this_property": ["r²SCAN+rVV10 single point with band energies, 7 runs (11 atoms, 324 k-points, spin-polarised): from 23 s (bands at 54 k-points) to 2.6 min (bands at 320 k-points) on 16 vCPUs (Intel Xeon), summing to 5.9 min.", "BoltzTraP2, band interpolation and Boltzmann transport (11 atoms, 7 bands, 833 irreducible k-points): 28 s on 4 vCPUs (Intel Xeon).", "Together these used 96 vCPU-minutes."]}}